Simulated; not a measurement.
{"formula": "C4H7CuNO5", "space_group": "P2_1/c", "property": "dielectric response", "method": {"name": "r²SCAN+rVV10 finite displacements for the vibrations and the Born charges, by forces and Berry phases, and HSE06 perturbation theory for the electronic permittivity, at 0 K, in its magnetic order", "program": "dft", "known_error": "In our tests of this method on magnetic insulators in which HSE06 gave a value, most of them with a U, the electronic permittivity was typically 5% from the measured one (12 crystals, whose mean errors reached 10%), and the static one typically 7% (15, many measured at room temperature, whose mean errors reached 21%), but no tested crystal was molecular or hydrogen-bonded or was made of layers or chains."}, "notes": ["Perturbation theory here doesn't take r²SCAN with spin, so the electronic permittivity is HSE06's, on the same structure.", "Harmonic stretches of bonds to H lie several per cent above the real ones.", "Any group that turns in the real crystal, and would add to the static permittivity, is held here in one orientation.", "The indices and the reflectance, at normal incidence, hold well below the gap and above the vibrations, and the polarisability is by Clausius and Mossotti's relation. A single permittivity is a mean over directions, and the single index and the reflectance follow from the mean electronic permittivity. The principal indices are listed lowest first, and the birefringence is their spread.", "Tensors have x along a and y in the plane of a and b, and a Born tensor is that of the atom at its site's listed position, with a row for each direction of the field. An element's sites are numbered in the structure's order.", "The listed frequencies are harmonic, at Γ and transverse, with each degenerate set given once. Stability away from Γ wasn't calculated.", "The remaining notes are on the crystal's structure and ground state.", "r²SCAN binds monovalent Cu in oxides too weakly against divalent Cu and the metal, by about 0.1 eV for each Cu atom in our test against measurement. So it makes Cu₂O unstable against CuO and Cu, though the real one is stable.", "Without a U, the gap in r²SCAN+rVV10 of a compound with moments on an open d shell can be several times too narrow.", "r²SCAN+rVV10 can choose the wrong magnetic order, or give one to a crystal that really has none."], "caution": "Some of these results are doubtful; see the notes after them.", "values": {"static_permittivity": 3.93, "electronic_permittivity": 2.55, "ionic_permittivity": 1.38, "refractive_index": 1.6, "principal_refractive_indices": [1.569, 1.604, 1.621], "birefringence": 0.052, "reflectance_below_the_gap": 0.053, "electronic_polarisability_Å3_per_formula_unit": 13.2, "static_permittivity_tensor": [[3.91, 0, 0.16], [0, 4.04, 0], [0.16, 0, 3.84]], "electronic_permittivity_tensor": [[2.59, 0, 0.07], [0, 2.57, 0], [0.07, 0, 2.51]], "born_charges_e": [{"site": "N", "mean": -0.66, "tensor": [[-0.61, 0.03, -0.01], [0.07, -0.72, 0.1], [0.04, -0.08, -0.64]]}, {"site": "H1", "mean": 0.09, "tensor": [[0.08, -0.03, 0.01], [-0.03, 0.17, -0.07], [-0.01, -0.02, 0.03]]}, {"site": "H2", "mean": 0.4, "tensor": [[0.37, -0.22, -0.11], [-0.11, 0.33, 0.13], [-0.14, 0.22, 0.49]]}, {"site": "H3", "mean": 0.02, "tensor": [[0.04, 0.05, -0.04], [0.01, -0.07, -0.01], [-0.02, -0.03, 0.09]]}, {"site": "H4", "mean": 0.1, "tensor": [[0.09, -0.01, -0.14], [-0.02, 0.19, 0.05], [-0.12, 0.03, 0.03]]}, {"site": "H5", "mean": 0.07, "tensor": [[0.05, 0.03, -0.08], [0.03, 0.1, 0.1], [-0.06, 0.07, 0.07]]}, {"site": "H6", "mean": 0.57, "tensor": [[0.67, -0.12, -0.46], [-0.02, 0.31, -0.01], [-0.51, 0.19, 0.73]]}, {"site": "H7", "mean": 0.75, "tensor": [[1.53, 0.01, 0.32], [0.04, 0.32, -0.01], [0.7, -0.03, 0.41]]}, {"site": "Cu", "mean": 1.77, "tensor": [[1.6, -0.28, 0.26], [-0.5, 1.83, -0.01], [0.26, -0.06, 1.87]]}, {"site": "C1", "mean": 1.64, "tensor": [[1.72, 0.83, 0.83], [0.86, 1.0, -0.05], [1.07, 0.18, 2.19]]}, {"site": "C2", "mean": 0.12, "tensor": [[0.11, 0.07, 0.3], [0.16, -0.15, -0.24], [0.16, -0.32, 0.39]]}, {"site": "C3", "mean": 0.17, "tensor": [[-0.04, 0.09, 0.18], [-0.15, 0.36, -0.35], [0.21, -0.23, 0.18]]}, {"site": "C4", "mean": 1.58, "tensor": [[1.25, 0.19, -0.27], [-0.5, 3.08, 0.54], [-0.37, 0.3, 0.39]]}, {"site": "O1", "mean": -1.48, "tensor": [[-1.47, 0.17, -0.84], [0.17, -0.74, 0.09], [-0.77, -0.03, -2.22]]}, {"site": "O2", "mean": -1.35, "tensor": [[-1.59, 0.57, -0.23], [0.52, -0.93, 0.08], [-0.55, 0.39, -1.52]]}, {"site": "O3", "mean": -1.37, "tensor": [[-1.14, -0.27, 0.1], [-0.5, -2.47, -0.13], [0.02, -0.2, -0.51]]}, {"site": "O4", "mean": -1.14, "tensor": [[-1.38, 0.1, -0.02], [-0.01, -0.67, 0.2], [-0.18, 0, -1.37]]}, {"site": "O5", "mean": -1.28, "tensor": [[-1.27, -0.02, 0.2], [-0.67, -1.96, 0.48], [0.26, 0.24, -0.6]]}], "infrared_active_frequencies_cm-1": [73, 75, 81, 89, 111, 113, 122, 126, 138, 148, 151, 170, 170, 185, 190, 196, 196, 221, 221, 226, 236, 258, 270, 275, 308, 314, 315, 331, 352, 416, 418, 434, 447, 492, 499, 499, 511, 556, 562, 605, 612, 627, 628, 659, 664, 740, 744, 760, 763, 782, 783, 917, 921, 932, 934, 940, 941, 958, 960, 979, 980, 1042, 1045, 1103, 1106, 1119, 1120, 1245, 1247, 1256, 1257, 1332, 1341, 1352, 1353, 1386, 1399, 1409, 1409, 1430, 1443, 1451, 1454, 1466, 1468, 1613, 1614, 1642, 1650, 1667, 1674, 3025, 3025, 3028, 3029, 3074, 3074, 3118, 3127, 3129, 3130, 3405, 3406, 3440, 3457], "permittivity_that_each_adds": [0.06, 0.01, 0.0, 0.01, 0.04, 0.05, 0.09, 0.04, 0.03, 0.04, 0.02, 0.0, 0.01, 0.01, 0.09, 0.05, 0.01, 0.03, 0.02, 0.09, 0.02, 0.01, 0.03, 0.02, 0.0, 0.0, 0.09, 0.0, 0.04, 0.0, 0.03, 0.02, 0.0, 0.0, 0.01, 0.0, 0.01, 0.01, 0.0, 0.0, 0.0, 0.01, 0.01, 0.05, 0.0, 0.0, 0.01, 0.0, 0.0, 0.04, 0.01, 0.0, 0.0, 0.0, 0.01, 0.0, 0.0, 0.0, 0.0, 0.0, 0.0, 0.0, 0.0, 0.0, 0.0, 0.0, 0.01, 0.0, 0.0, 0.0, 0.0, 0.01, 0.0, 0.0, 0.0, 0.01, 0.01, 0.02, 0.0, 0.01, 0.0, 0.01, 0.0, 0.0, 0.0, 0.04, 0.03, 0.01, 0.0, 0.01, 0.0, 0.0, 0.0, 0.0, 0.0, 0.0, 0.0, 0.03, 0.0, 0.0, 0.0, 0.0, 0.0, 0.01, 0.0], "other_optical_frequencies_cm-1": [33, 44, 56, 68, 70, 74, 102, 105, 109, 123, 130, 143, 143, 162, 172, 175, 180, 186, 187, 198, 208, 229, 229, 240, 251, 273, 275, 306, 307, 309, 347, 355, 413, 417, 430, 456, 493, 494, 505, 514, 559, 561, 608, 610, 625, 626, 661, 662, 737, 744, 760, 762, 790, 797, 916, 921, 933, 937, 940, 940, 956, 958, 981, 982, 1043, 1044, 1105, 1105, 1117, 1121, 1248, 1249, 1259, 1260, 1332, 1342, 1360, 1362, 1390, 1391, 1407, 1414, 1436, 1439, 1451, 1456, 1469, 1470, 1601, 1608, 1616, 1647, 1663, 1671, 3023, 3023, 3026, 3026, 3074, 3074, 3117, 3121, 3130, 3131, 3404, 3408, 3440, 3448], "highest_polar_longitudinal_frequency_cm-1": 3467}, "structure": {"cell": {"a": 5.664, "b": 9.86, "c": 11.758, "beta": 99.49}, "sites": [["N", "4e", 0.0455, 0.1514, 0.2478], ["H", "4e", 0.0134, 0.5111, 0.3882], ["H", "4e", -0.0671, 0.2095, 0.287], ["H", "4e", -0.0266, 0.5441, 0.8086], ["H", "4e", 0.267, 0.6078, 0.3745], ["H", "4e", 0.1465, 0.0624, 0.4106], ["H", "4e", 0.3498, 0.2342, 0.9533], ["H", "4e", 0.4047, 0.6864, 0.5826], ["Cu", "4e", 0.3384, 0.2399, 0.7303], ["C", "4e", -0.0008, 0.2039, 0.0402], ["C", "4e", 0.0735, 0.6129, 0.3688], ["C", "4e", 0.116, 0.0317, 0.3199], ["C", "4e", 0.3486, 0.5272, 0.7919], ["O", "4e", 0.1167, 0.7036, 0.5593], ["O", "4e", 0.1926, 0.2276, 0.5678], ["O", "4e", 0.374, 0.6548, 0.806], ["O", "4e", 0.4183, 0.1851, 0.894], ["O", "4e", 0.4973, 0.0504, 0.2594]], "relaxed_in": "r²SCAN+rVV10", "starting_structure": "a measured one from the Crystallography Open Database"}, "ground_state": {"method": "r²SCAN+rVV10", "program": "dft", "energy_above_hull_meV_per_atom": 144, "magnetic_order": "ferromagnetic", "kind_of_order_is_decided_in_this_method": false}, "notes_on_the_results": {"notes": ["Of the 1.38 that the ions add to the mean permittivity, 0.09 comes from the vibration at 315 cm⁻¹ (kinetic energy 54% O, 19% C and 17% Cu). The polar vibrations' mean frequency, weighted by what each adds and taken over inverse squares, is 204 cm⁻¹. That leaves out those under 89 cm⁻¹, which together add only 0.07.", "The lowest optical vibration's kinetic energy is 41% O, 25% C and 22% Cu, and the highest one's 94% H.", "The lowest vibration at Γ, at 33 cm⁻¹, is too near zero to tell whether the crystal would distort.", "The structure's symmetry forbids piezoelectricity.", "For comparison, the crystal was relaxed again and calculated wholly in PBEsol, with a U of 7 eV on Cu, without dispersion forces. Its volume there is 4.1% larger. Its gap on the k-mesh is then 1.84 eV. That gives a mean electronic permittivity of 2.76 and a static one of 4.18, with the lowest vibration at 38 cm⁻¹. That relaxation, and any run in PBEsol with phonons or Berry phases, count in this record's times, but not in its values.", "The remaining notes are on the crystal's structure and ground state.", "The crystal's relaxation moved far from the starting structure.", "Its volume ends 7% smaller and its cell's a ends 14% shorter than in the measured structure from which it began. The calculation leaves out thermal and zero-point expansion.", "The magnetic order is undecided, since the lowest states are too close to rank with confidence.", "The gap depends on the order: in r²SCAN+rVV10 and on the same k-points, another state, with opposed spins and no net moment, has a gap that is 0.15 eV wider."]}, "run_times": {"this_property": ["r²SCAN+rVV10 finite-difference Γ-point phonons with their ground state (72 atoms, 24 k-points, spin-polarised): 52 min on 16 vCPUs (AMD EPYC).", "r²SCAN+rVV10 single point with Berry-phase polarisation, 109 runs (72 atoms, 45 k-points, spin-polarised): 40 s to 1.8 min each on 16 vCPUs (AMD EPYC), summing to 2.4 h.", "HSE06 single point (72 atoms, 8 k-points, spin-polarised): 49 s on 16 vCPUs (AMD EPYC).", "HSE06 DFPT permittivity and Born charges with their ground state (72 atoms, 8 k-points, further k-points of its own for the field's response, spin-polarised): 9.8 min on 32 vCPUs (AMD EPYC).", "PBEsol+U single point, 2 runs (72 atoms, 16 k-points, spin-polarised): 14 to 20 s each on 16 vCPUs (AMD EPYC).", "PBEsol+U search for the lowest filling of the orbitals (72 atoms, 4 k-points, spin-polarised, light settings): 4.7 min on 4 vCPUs (AMD EPYC).", "PBEsol+U relaxation, 2 runs (72 atoms, spin-polarised): 51 s (72 k-points, 2 steps) and 81 s (16 k-points, 14 steps) on 16 vCPUs (AMD EPYC).", "PBEsol+U single point with band energies, 3 runs (72 atoms, 72 k-points, spin-polarised): from 42 s (bands at 11 k-points) to 85 s (bands at 51 k-points) on 16 vCPUs (AMD EPYC), summing to 3.0 min.", "PBEsol+U DFPT Γ-point phonons, permittivity and Born charges with their ground state (72 atoms, 24 k-points, further k-points of its own for the field's response, spin-polarised): 18 min on 16 vCPUs (AMD EPYC).", "Together these used 64 vCPU-hours."]}}